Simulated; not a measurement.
{"formula": "Nb2CoSi2", "space_group": "C2/m", "property": "plasma frequency and Fermi velocity", "method": {"name": "r²SCAN", "program": "The DFT code and BoltzTraP2 26.3.1", "known_error": "In our tests on 28 metals, its plasma frequencies missed the measured ones by 13% in the median and were mostly too high, most of all in the magnets Fe and FeSn, at 1.7 and 2.6 times the measured."}, "notes": ["BoltzTraP2 interpolated the bands from 1526 irreducible k-points. The sums over the Fermi surface are at 300 K, without spin–orbit coupling. The plasma frequency is Drude's, unscreened. All electrons are taken to have one mean free path λ, which isn't calculated. Correlations that make electrons heavier are left out.", "These are the figures of the magnetic order that is given, and can change much with that order.", "The remaining notes are on the crystal's structure and ground state.", "r²SCAN puts the magnetic metals Cr, Fe and Co too low in energy beside many of their compounds, so one that has been made can seem unstable, most of all where that element is among its competing phases.", "r²SCAN can give a metal moments that are too large, or that the real one lacks, and can choose the wrong order."], "caution": "The crystal's structure or ground state is in some doubt; see the notes after the results.", "values": {"plasma_frequency_eV": 1.86, "rms_fermi_velocity_1e5_m_per_s": 2.58, "resistivity_times_mean_free_path_1e-16_ohm_m2": 38.8, "lowest_plasma_frequency_eV": 1.63, "highest_plasma_frequency_eV": 2.17, "resistivity_times_mean_free_path_along_best_axis_1e-16_ohm_m2": 28.8, "resistivity_times_mean_free_path_along_worst_axis_1e-16_ohm_m2": 48.4}, "structure": {"cell": {"a": 9.655, "b": 3.677, "c": 9.101, "beta": 118.85}, "sites": [["Nb", "4i", 0.0141, 0, 0.1786], ["Nb", "4i", 0.1913, 0, 0.6035], ["Co", "4i", 0.285, 0, 0.1324], ["Si", "4i", 0.357, 0, 0.932], ["Si", "4i", 0.4828, 0, 0.6197]], "relaxed_in": "r²SCAN", "starting_structure": "a calculated one from the Open Quantum Materials Database"}, "ground_state": {"method": "r²SCAN", "program": "dft", "energy_above_hull_meV_per_atom": 19, "magnetic_order": "antiferromagnetic"}, "notes_on_the_results": {"notes": ["The plasma frequency is 2.17 eV normal to the ab plane, 1.73 along a and 1.63 along b, with a root mean square of 1.86. On their own k-mesh, these sums have 0.28 states per eV and atom at the Fermi level.", "The resistivity times λ is 28.8 × 10⁻¹⁶ Ω m² normal to the ab plane, 45.9 along a and 48.4 along b, with a harmonic mean of 38.8.", "The remaining notes are on the crystal's structure and ground state.", "The crystal lies 19 meV per atom above another structure of this formula, one built by analogy with a form of Nb₂CoB₂, in space group Immm."]}, "run_times": {"this_property": ["r²SCAN single point with band energies, 11 runs (20 atoms, 320 k-points, spin-polarised): from 55 s (bands at 80 k-points) to 3.2 min (bands at 320 k-points) on 16 vCPUs (Intel Xeon), summing to 22 min.", "BoltzTraP2, band interpolation and Boltzmann transport, 4 runs (20 atoms, 14 bands): from 4 s (80 irreducible k-points) to 12 s (1,526 irreducible k-points) on 4 vCPUs (AMD EPYC), summing to 26 s.", "Together these used 5.9 vCPU-hours."]}}